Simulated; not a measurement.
{"formula": "CrSbTe", "space_group": "P2_13", "property": "band gap", "method": {"name": "HSE06, without phonons or spin–orbit coupling, but for the values that name the coupling", "program": "dft", "known_error": "In our tests on 44 magnetic insulators of 3d metals, HSE06 missed the measured gap, mostly an edge of absorption, by 0.7 eV on average, and was usually too wide."}, "notes": ["The least direct gap is taken within one spin.", "HSE06's band edges were sought on its k-mesh, at points where the ground state's bands lie at or near their edges, and where its own levels pointed to a narrower gap. So a place that symmetry doesn't fix is usually taken from those bands, and is only rough.", "HSE06 can open a false gap in a magnetic chalcogenide, pnictide or intermetallic compound of V, Cr, Fe, Co or Ni that is really a metal, or make a real gap far too wide: in one of our tests three times the measured one.", "That is with the moments along c, and is only an estimate, since a magnet's band edges may be other states in the two methods.", "Coordinates of k are in the reciprocal axes of the conventional cell.", "The remaining notes are on the crystal's structure and ground state.", "r²SCAN can choose the wrong magnetic order, or give one to a crystal that really has none."], "structure": {"cell": {"a": 6.674}, "sites": [["Cr", "4a", 0.2494, 0.2494, 0.2494], ["Sb", "4a", 0.6262, 0.6262, 0.6262], ["Te", "4a", 0.8705, 0.8705, 0.8705]], "relaxed_in": "r²SCAN", "starting_structure": "a guess, made by putting other elements into a known structure and scaling its cell"}, "values": {"band_gap_eV": 0.76, "gap_type": "between opposite spins", "valence_top_at": "near k = (0.3, 0.29, 0)", "conduction_bottom_at": "near k = (0.06, 0, 0)", "least_direct_gap_eV": 0.97, "least_direct_gap_at": "near k = (0.22, 0, 0)", "band_gap_with_spin_orbit_eV": 0.73}, "ground_state": {"method": "r²SCAN", "program": "dft", "energy_above_hull_meV_per_atom": 39, "band_gap_eV": 0.58, "band_gap_with_spin_orbit_eV": 0.55, "magnetic_order": "ferromagnetic"}, "notes_on_the_results": {"notes": ["The valence top is in the minority spin, and the conduction bottom in the other.", "The gap with spin–orbit coupling is HSE06's, less the 0.03 eV that the coupling takes from the gap in r²SCAN on this structure."]}, "run_times": {"this_property": ["HSE06 single point with band energies (12 atoms, 3×3×3 k-mesh, bands at 6 k-points, spin-polarised): 80 s on 16 vCPUs (AMD EPYC).", "PBEsol+U single point, 6 runs (12 atoms, 3×3×3 k-mesh, spin-polarised): 11 to 26 s each on 4 vCPUs (AMD EPYC), summing to 2.0 min.", "PBEsol+U search for the lowest filling of the orbitals (12 atoms, 3×3×3 k-mesh, spin-polarised, light settings): 3.6 min on 4 vCPUs (AMD EPYC).", "HSE06 single point with band energies (12 atoms, 3×3×3 k-mesh, bands at 6 k-points, spin-polarised): 3.5 min on 16 vCPUs (AMD EPYC).", "Together these used 1.7 vCPU-hours."]}}